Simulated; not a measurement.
{"formula": "In3TeI7", "space_group": "P3m1", "property": "Bader charges", "method": {"name": "r²SCAN+rVV10, with Bader's analysis of the density", "program": "our DFT code", "known_error": "In our tests on over 100 crystals, our DFT code's and VASP's mean charges of an element differed by 0.01 e in the median, and by about 0.3 e at most, in perchlorates, where our DFT code's match a calculation with all the electrons."}, "notes": ["A Bader charge is not an oxidation state: in a salt it's usually smaller, and in an alloy it also counts how the atoms share the space.", "Our own script averages the atoms' charges, and gives any maximum of the density on a bond between two like atoms of a non-metal or metalloid to those atoms.", "The values leave out spin–orbit coupling.", "The remaining notes are on the crystal's structure and ground state.", "The gap of a halide in r²SCAN+rVV10 is typically 25 to 35% too narrow, by our tests.", "With spin–orbit coupling a gap in r²SCAN+rVV10 is usually too narrow, so it needn't be nearer the real one than the gap without."], "values": {"mean_charges_e": {"In": 1.15, "Te": -0.44, "I": -0.43}, "mean_basin_volumes_Å3": {"In": 18.3, "Te": 40.7, "I": 45.2}}, "structure": {"cell": {"a": 8.359, "c": 6.812}, "sites": [["In", "3d", 0.1582, 0.8418, 0], ["Te", "1a", 0, 0, 0.2486], ["I", "1b", "1/3", "2/3", 0.7448], ["I", "3d", 0.4992, 0.5008, 0.2343], ["I", "3d", 0.8334, 0.1666, 0.7358]], "relaxed_in": "r²SCAN+rVV10", "starting_structure": "a calculated one from the Alexandria database"}, "ground_state": {"method": "r²SCAN+rVV10", "program": "our DFT code", "energy_above_hull_meV_per_atom": 18, "magnetic_order": "none"}, "run_times": {"this_property": ["Our DFT code, r²SCAN+rVV10 single point with Bader charges (11 atoms, 150 k-points): 1.9 min on 4 vCPUs (Intel Xeon)."]}}